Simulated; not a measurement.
{"formula": "PtAuF6", "space_group": "C2/c", "property": "relaxed structure and formation energy", "method": {"name": "r²SCAN", "program": "our DFT code", "known_error": "On oxides and halides in our tests, it missed measured formation enthalpies by 0.07 eV per atom and volumes by 1% on average. Its competing phases and elements may have used any of our builds. Put on one zero, their energies agreed within 0.13 meV per atom in nine of ten, but about one magnetic run in fifty ended in another state."}, "notes": ["DFT took every step of the relaxation. No distortion of lower symmetry was looked for, except any that an order of spins or orbitals brings, so the crystal may be unstable against one.", "The values with spin–orbit coupling rest on a further run, with no atom moved and the spins started along c. All the others leave it out. In our tests on six compounds, our DFT code and VASP differed by 0.01 eV per atom on average in the coupling's effect on the formation energy.", "The hull is built from a list of measured and predicted phases of these elements, in the same method. Most of those were relaxed by a learned potential and then loosely by DFT, which in a few left the potential's cell as it was.", "In our tests the cohesive energies of 22 transition metals missed by 0.4 eV per atom on average, and a compound carries its elements' errors in proportion.", "A label such as F1 counts that element's sites, in the structure's order.", "The formation energy is relative to fcc Pt, fcc Au and F₂ molecules.", "r²SCAN can choose the wrong magnetic order, or give one to a crystal that really has none."], "caution": "Some of these results are doubtful; see the notes after them.", "values": {"formation_energy_eV_per_atom": -1.239, "energy_above_hull_meV_per_atom": 75, "cohesive_energy_eV_per_atom": 3.04, "band_gap_eV": 0.46, "gap_is_direct": false, "least_direct_gap_eV": 0.48, "density_g_per_cm3": 6.96, "volume_Å3_per_atom": 15.08, "magnetic_order": "ferromagnetic", "kind_of_order_is_decided_in_this_method": false, "net_moment_μB_per_formula_unit": 1.0, "formation_energy_with_spin_orbit_eV_per_atom": -1.259, "band_gap_with_spin_orbit_eV": 0.45, "dimensions_of_bonding": 3, "is_polar": false, "nearest_neighbours_Å": {"Pt–F": 1.93, "Au–F": 2.14}, "neighbours": {"Pt": "6 F (2 at 1.93, 2 at 1.94 and 2 at 1.96 Å) [PtF₆ octahedron, angles 81 to 99°]", "Au": "6 F (2 at 2.14, 2 at 2.35 and 2 at 2.45 Å)", "F1": "1 Pt at 1.94 Å and 1 Au at 2.35 Å (Pt–F–Au 114°)", "F2": "1 Pt at 1.93 Å and 1 Au at 2.45 Å (Pt–F–Au 100°)", "F3": "1 Pt at 1.96 Å and 1 Au at 2.14 Å (Pt–F–Au 110°)"}, "shortest_distances_of_other_pairs_Å": {"Pt–Au": 3.36}, "lowest_mixture_of_other_formulas": [{"formula": "PtF4", "space_group": "Fdd2", "share_of_atoms": 0.625, "formation_energy_eV_per_atom": -1.44, "structure_is_from": "the Materials Project"}, {"formula": "Au3F8", "space_group": "P2_1/c", "share_of_atoms": 0.344, "formation_energy_eV_per_atom": -1.132, "structure_is_from": "the Materials Project"}, {"formula": "Au", "share_of_atoms": 0.031}], "energy_above_that_mixture_meV_per_atom": 50, "lower_form_from_a_second_start": {"space_group": "Cccm", "cell": {"a": 6.697, "b": 10.564, "c": 6.682}, "sites": [["Pt", "4e", 0.25, 0.25, 0], ["Au", "4a", 0, 0, 0.25], ["F", "8l", 0.0302, 0.7894, 0], ["F", "16m", 0.2354, 0.382, 0.2024]]}}, "structure": {"cell": {"a": 9.274, "b": 6.351, "c": 8.252, "beta": 96.72}, "sites": [["Pt", "4c", 0.25, 0.25, 0], ["Au", "4e", 0, 0.0134, 0.25], ["F", "8f", 0.0794, 0.305, 0.1082], ["F", "8f", 0.1473, 0.3067, 0.7867], ["F", "8f", 0.1635, 0.0279, 0.4555]], "relaxed_in": "r²SCAN", "before_relaxation": {"source": "a calculated one from the Alexandria database", "space_group": "C2/c", "cell": {"a": 9.707, "b": 6.19, "c": 8.782, "beta": 97.81}, "sites": [["Pt", "4c", 0.25, 0.25, 0], ["Au", "4e", 0, 0.0144, 0.25], ["F", "8f", 0.0881, 0.2994, 0.1068], ["F", "8f", 0.143, 0.3241, 0.8016], ["F", "8f", 0.1661, 0.0365, 0.4463]]}}, "notes_on_the_results": {"notes": ["A second start reached a lower form with another magnetic state, so the kind of order isn't decided.", "Through its 6 F, Pt shares edges with 2 Au, and corners with 2 Au. Through its 6 F, Au shares edges with 2 Pt, and corners with 2 Pt.", "Started from a learned potential's guess instead, DFT relaxes the crystal into another form, with space group Cccm and 14.77 Å³ per atom, which is 25 meV per atom lower. That form is antiferromagnetic, with moments of up to 0.54 μB within atomic spheres.", "Neighbours in that form: Pt has 6 F (2 at 1.92 and 4 at 1.94 Å) [PtF₆ octahedron, angles 84 to 96°]. Au has 8 F (4 at 2.19 and 4 at 2.79 Å). F1 has 1 Pt at 1.92 Å and 2 Au at 2.79 Å. F2 has 1 Pt at 1.94 Å and 1 Au at 2.19 Å (Pt–F–Au 118°). The shortest Au–Au distance is 3.34 Å and Pt–Au 3.55 Å.", "The other values and the later notes are of the crystal, and not of that form.", "The crystal lies 75 meV per atom above another structure of this formula, one built by analogy with a form of CuPtF₆, in space group P-1. That structure has a formation energy of −1.314 eV per atom and 14.0 Å³ per atom, and is listed with 16 atoms in its primitive cell. On its own mesh of k-points, that structure's gap is 1.0 eV in r²SCAN (a full calculation may find another magnetic order, and a gap that differs by about 1 eV).", "The magnetic order is undecided, since the lowest states are too close to rank with confidence.", "The gap depends on the order: in r²SCAN and on the same k-points, another state, with opposed spins and no net moment, has a gap that is 0.08 eV wider.", "The band gap is indirect, from the zone-boundary point k = (1, 0, 0) to Γ. Both edges of the gap belong to the minority spin. The least direct gap within one spin lies at Γ. Here k is in the reciprocal axes of the conventional cell.", "Spin–orbit coupling changes the gap by at most a third, and on average narrows the direct gaps by under a third of the least one, so the bands are taken not to be inverted by it.", "Without a U, the gap in r²SCAN of a compound with moments on an open d shell can be several times too narrow."]}, "run_times": {"relaxation_and_ground_state": ["The learned potential PET-MAD, first guess at the structure, which DFT may not use (16 atoms): 20 s on 4 vCPUs (AMD EPYC).", "Our DFT code, r²SCAN single point, 6 runs (16 atoms): from 12 s (72 k-points, light settings) to 23 s (72 k-points, spin-polarised, light settings) on 4 vCPUs (AMD EPYC), summing to 90 s.", "Our DFT code, r²SCAN single point, 35 runs (spin-polarised): from 6 s (16 atoms, 96 k-points, light settings) to 60 s (32 atoms, 120 k-points) on 16 vCPUs (AMD EPYC), summing to 10 min.", "Our DFT code, r²SCAN relaxation, 11 runs (spin-polarised): from 7 s (16 atoms, 48 k-points, 2 steps) to 67 s (32 atoms, 50 k-points, 5 steps) on 16 vCPUs (AMD EPYC), summing to 6.0 min.", "Our DFT code, r²SCAN single point with band energies, 3 runs (16 atoms, spin-polarised): from 9 s (48 k-points, bands at 14 k-points) to 29 s (240 k-points, bands at 154 k-points) on 16 vCPUs (AMD EPYC), summing to 62 s.", "Our DFT code, r²SCAN+SOC single point with band energies, 2 runs (16 atoms, 48 k-points): 20 s (with a search for the band edges over many further k-points) and 23 s (bands at 14 k-points) on 16 vCPUs (AMD EPYC).", "Together these used 5.0 vCPU-hours."]}}